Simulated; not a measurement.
{"formula": "Ca2RhCu3", "space_group": "R-3m", "property": "dilute substitutional solute", "of": {"solute": "Si"}, "method": {"name": "r²SCAN supercell, relaxed in a fixed cell and corrected for its strain", "program": "dft", "known_error": "In pure non-magnetic metals, plain r²SCAN missed 22 measured heats of solution by 0.13 eV on average and up to 0.5, 32 changes of volume by 0.6 Å³ and up to 3.8, with transition metals' the worst, and 18 bindings with a vacancy by 0.07 eV and up to 0.2, and all three heats at saturation were 0.3 to 0.7 eV too high; no compound was checked."}, "notes": ["One atom of Si took the place of one of Cu or Rh or Ca in a supercell of 48 atoms that repeats every 10.2 Å, and the atoms were relaxed in the fixed cell. Each of three unlike sites was calculated."], "values": {"replaces": "Cu", "heat_of_solution_from_its_element_eV": -1.0, "chemical_potential_of_the_replaced_atom_for_that_heat_from_its_element_eV": -0.16, "heat_of_solution_at_saturation_eV": 0.71, "change_of_volume_Å3_per_solute_atom": 1.1}, "structure": {"cell": {"a": 5.119, "c": 13.334}, "sites": [["Ca", "6c", 0, 0, 0.3741], ["Rh", "3a", 0, 0, 0], ["Cu", "9d", 0.5, 0, 0.5]], "relaxed_in": "r²SCAN", "starting_structure": "a calculated one from the Alexandria database"}, "ground_state": {"method": "r²SCAN", "program": "dft", "energy_above_hull_meV_per_atom": 0, "magnetic_order": "none"}, "notes_on_the_results": {"notes": ["Its heat of solution on Cu is −1.00 eV, counted from Si (space group Fd-3m), so dissolving it gives off heat. That is for the growth of the host that favours the solute most, with a chemical potential, counted from the element at 0 K, of −0.16 eV for Cu, in equilibrium with solid Ca₅Rh₂ from Alexandria and solid CaRhCu from Alexandria. The heat would be −0.46 eV on Rh and 0.17 eV on Ca, in the growth that favours each. So those differences needn't be site preferences. The Si prefers the site of Cu to that of Rh by 0.84 eV where the host is grown poorest in Cu or Ca, and the site of Cu to that of Rh by 0.50 eV where it is poorest in Rh. At saturation the heat on Cu is 0.71 eV, with chemical potentials, counted from the elements at 0 K, of −1.67 eV for Si and −0.12 eV for Cu, in equilibrium with solid CaCu₅ from the Materials Project, solid Ca₂Rh₂Si (structure by analogy) and solid CaCu from the Materials Project. That heat depends on how stable solid Ca₂Rh₂Si really is, for which only a predicted structure was used. The higher the heat at saturation, the less dissolves.", "With the Si on Cu, relaxing moves the nearest atoms: 4 Cu by 0.01 Å inwards; 2 Rh by 0.08 Å inwards; 4 Ca by 0.02 Å outwards. The Si stays on the site, and as nearest neighbours has 4 Cu at 2.55 Å, 2 Rh at 2.58 Å and 4 Ca at 3.09 Å. By the cell's stress and the host's bulk modulus, each atom of Si would swell the crystal by 1.1 Å³, or 7% of a mean atom's volume. This state has no moments, and no run started with one on the solute.", "On Rh the Si would change the volume by +2.8 Å³, and has 6 Cu at 2.65 Å and 6 Ca at 3.06 Å. On Ca it would change the volume by −9.0 Å³, ends 0.65 Å off the site, and has 3 Rh at 2.63 Å, 3 Cu at 2.63 Å and 3 Ca at 2.93 Å.", "No site between the atoms was calculated. Each cell was relaxed again after the Si had been pushed 0.3 Å off its place, so that no symmetry could hold it. That gained no more than 0.02 eV. A lower form may still have been missed. Zero-point motion and the entropy of vibrations are left out."]}, "run_times": {"this_property": ["Choice of a supercell: 3 s on 16 vCPUs (AMD EPYC).", "r²SCAN single point, 3 runs (6 atoms, 12×12×12 k-mesh): 22 to 25 s each on 4 vCPUs (Intel Xeon), summing to 69 s.", "r²SCAN single point, 6 runs (48 atoms): from 22 s (25 k-points, spin-polarised) to 1.9 min (6×6×6 k-mesh) on 16 vCPUs, summing to 6.2 min.", "r²SCAN relaxation in a fixed cell, 9 runs (48 atoms, 25 k-points): from 23 s (8 steps) to 2.4 min (6 steps) on 16 vCPUs, summing to 7.5 min.", "Together these used 3.7 vCPU-hours.", "Its runs, timed or not, include those on the perfect crystal, but not any shared ones behind its elements' energies and its competing phases."]}}